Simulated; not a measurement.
{"formula": "CsBaFe2Br8", "space_group": "P1", "property": "magnetic ground state among collinear orders", "method": {"name": "r²SCAN+U+rVV10 (U = 2.5 eV on Fe)", "program": "dft", "known_error": "On oxides and halides with a U in our tests, it told rightly whether a magnet has a net moment or is an antiferromagnet in 158 of 184, missed measured ordered moments by 0.3 μB on average, and gave an order to 10 of 11 that really have none. Its competing phases and elements may have used any of our builds. Put on one zero, their energies agreed within 0.13 meV per atom in nine of ten, but about one magnetic run in fifty ended in another state."}, "notes": ["The moments are spins alone, and a site's is that within a sphere whose radius is about 0.4 of its atom's shortest bond.", "A label such as Fe1 counts that element's sites, in the structure's order.", "In our tests on five chlorides and bromides, the gap in r²SCAN with a U was up to 1.5 eV too narrow.", "With a U, an order of the d orbitals can distort a crystal far more than it really does."], "caution": "Some of these results are doubtful; see the notes after them.", "values": {"magnetic_order": "antiferromagnetic", "kind_of_order_is_decided_in_this_method": false, "net_moment_μB_per_formula_unit": 0.0, "site_moments_μB": {"Fe1": [3.88, -3.88], "Fe2": [3.53, -3.53], "Br1": [0.12, -0.12], "Br3": [0.15, -0.15], "Br6": [0.04, -0.04], "Br4": [0.13, -0.13], "Br2": [0.03, -0.03], "Br7": [0.12, -0.12]}, "list_of_orders": [{"order": "the ground state's order (spins opposed in none of the Fe1–Fe2 pairs at 6.16 Å, all of the Fe1–Fe1 pairs at 6.35 Å, none at 6.47 Å and none of the Fe1–Fe2 pairs at 6.49 Å)", "energy_meV_per_magnetic_atom": -2.5}, {"order": "spins opposed in all of the Fe1–Fe2 pairs at 6.16 Å, all of the Fe1–Fe1 pairs at 6.35 Å, none at 6.47 Å and none of the Fe1–Fe2 pairs at 6.49 Å", "energy_meV_per_magnetic_atom": -2.3}, {"order": "spins opposed in all of the Fe1–Fe2 pairs at 6.16 Å, none of the Fe1–Fe1 pairs at 6.35 Å, none at 6.47 Å and all of the Fe1–Fe2 pairs at 6.49 Å", "energy_meV_per_magnetic_atom": -1.8}, {"order": "parallel spins", "energy_meV_per_magnetic_atom": 0}]}, "structure": {"cell": {"a": 6.345, "b": 6.465, "c": 11.736, "alpha": 84.94, "beta": 85.96, "gamma": 64.27}, "sites": [["Cs", "1a", 0, 0, 0], ["Ba", "1a", 0.1083, 0.8616, 0.5348], ["Fe", "1a", 0.4021, 0.3831, 0.2754], ["Fe", "1a", 0.6124, 0.6093, 0.7717], ["Br", "1a", 0.1263, 0.3836, 0.4239], ["Br", "1a", 0.2401, 0.5691, 0.7718], ["Br", "1a", 0.2753, 0.3626, 0.0978], ["Br", "1a", 0.4341, 0.7306, 0.2887], ["Br", "1a", 0.5913, 0.8789, 0.6025], ["Br", "1a", 0.6396, 0.7046, 0.9627], ["Br", "1a", 0.7774, 0.076, 0.3011], ["Br", "1a", 0.9118, 0.237, 0.7154]], "relaxed_in": "r²SCAN+U+rVV10 (U = 2.5 eV on Fe)", "starting_structure": "a calculated one from the Alexandria database"}, "ground_state": {"method": "r²SCAN+U+rVV10", "program": "dft", "energy_above_hull_meV_per_atom": 66}, "notes_on_the_results": {"notes": ["By their coarse meshes of k-points, the list's energies can be several meV off.", "The crystal's relaxation began in space group C2/m with 12 atoms in the primitive cell, and didn't keep that symmetry.", "The magnetic order is undecided, since the lowest states are too close to rank with confidence. One of them has a net moment of 1.0 μB per formula unit, and the values are for another. Spins are parallel out to 6.16 Å, and opposed in all of the Fe1–Fe1 pairs at 6.35 Å and in all of the Fe2–Fe2 pairs at 6.35 Å. The spins form alternating (1 −2 0) layers, 2.2 Å apart. With its spins parallel, the net moment is 9.00 μB per formula unit, which counts the spin outside the spheres too.", "This is the lowest state found from 28 collinear starts. The list's distances and energies, per Fe, are from rougher runs with fewer k-points, on one structure close to the final one. With the two compared states relaxed and with the full k-points, this state lies 1.4 meV per Fe below parallel spins. In the rougher runs, an opposed order at −0.9 meV per Fe has a gap in r²SCAN+U+rVV10 that is 0.10 eV wider than parallel spins'. The list leaves out further states, from −1.7 up.", "Parallel spins gain 220 meV per Fe by a distortion that changes the crystal's symmetry, to which an opposed order led, and the comparison allows for that.", "The electrons with a U may settle in several states, and this is the lowest that a search found in this cell. The orbitals with a U have less symmetry than the starting structure, and the atoms were free to follow."]}}